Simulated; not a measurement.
{"formula": "NaTl3(SeO3)2", "space_group": "P-3m1", "property": "band gap", "method": {"name": "HSE06, without phonons or spin–orbit coupling, but for the values that name the coupling", "program": "dft", "known_error": "In our tests on 56 compounds of Tl, Pb or Bi, HSE06 without spin–orbit coupling missed the measured gap by 0.5 eV on average, and was usually too wide."}, "notes": ["HSE06's band edges were sought on its k-mesh, at points where the ground state's bands lie at or near their edges, and where its own levels pointed to a narrower gap. So a place that symmetry doesn't fix is usually taken from those bands, and is only rough.", "The change that spin–orbit coupling makes to the gap is from HSE06 made self-consistent with it.", "In our tests on 16 gaps under 4 eV, HSE06 with the coupling was 0.2 eV narrower than measured on average, and it can be 1 eV narrower in an ionic crystal.", "Coordinates of k are in the reciprocal axes of the conventional cell."], "values": {"band_gap_eV": 4.0, "gap_type": "indirect", "valence_top_at": "near k = (0.31, 0.31, 0)", "conduction_bottom_at": "L", "least_direct_gap_eV": 4.26, "least_direct_gap_at": "L", "band_gap_with_spin_orbit_eV": 3.82, "least_direct_gap_with_spin_orbit_eV": 4.07}, "structure": {"cell": {"a": 6.034, "c": 7.146}, "sites": [["Na", "1a", 0, 0, 0], ["Tl", "1b", 0, 0, 0.5], ["Tl", "2d", "1/3", "2/3", 0.1562], ["Se", "2d", "1/3", "2/3", 0.6955], ["O", "6i", 0.1868, 0.8132, 0.7983]], "relaxed_in": "r²SCAN", "starting_structure": "a calculated one from the Open Quantum Materials Database"}, "ground_state": {"method": "r²SCAN", "program": "dft", "energy_above_hull_meV_per_atom": 18, "band_gap_eV": 3.4, "band_gap_with_spin_orbit_eV": 3.2, "magnetic_order": "none"}, "run_times": {"this_property": ["HSE06 single point with band energies, 2 runs (12 atoms): 12 s (18 k-points, bands at 2 k-points) and 31 s (3×3×3 k-mesh, bands at 4 k-points) on 16 vCPUs (Intel Xeon).", "HSE06+SOC single point with band energies (12 atoms, 18 k-points, bands at 2 k-points): 1.9 min on 16 vCPUs (Intel Xeon).", "Together these used 42 vCPU-minutes."]}}